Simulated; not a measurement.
{"formula": "LaIr3Al5", "space_group": "Pnma", "property": "relaxed structure and formation energy", "method": {"name": "r²SCAN", "program": "our DFT code", "known_error": "On alloys and other crystals with few anions or none in our tests, it missed measured formation enthalpies by 0.05 eV per atom and volumes by 1.5% on average. Its competing phases and elements may have used any of our builds. Put on one zero, their energies agreed within 0.13 meV per atom in nine of ten, but about one magnetic run in fifty ended in another state."}, "notes": ["A learned potential took the relaxation's first steps, and DFT finished it. No distortion of lower symmetry was looked for, except any that an order of spins or orbitals brings, so the crystal may be unstable against one.", "The values with spin–orbit coupling rest on a further run, with no atom moved. All the others leave it out. In our tests on six compounds, our DFT code and VASP differed by 0.01 eV per atom on average in the coupling's effect on the formation energy.", "The hull is built from a list of measured and predicted phases of these elements, in the same method. Most of those were relaxed by a learned potential and then loosely by DFT, which in a few left the potential's cell as it was.", "In our tests the cohesive energies of 22 transition metals missed by 0.4 eV per atom on average, and a compound carries its elements' errors in proportion.", "The states at the Fermi level are averaged over about 0.1 eV.", "A label such as Ir1 counts that element's sites, in the structure's order.", "The formation energy is relative to double hcp La, fcc Ir and fcc Al.", "Our list of phases has no other structure of this formula, so none was compared."], "values": {"formation_energy_eV_per_atom": -0.94, "energy_above_hull_meV_per_atom": 6, "cohesive_energy_eV_per_atom": 5.75, "band_gap_eV": 0.0, "states_at_fermi_level_per_eV_per_atom": 0.42, "unenhanced_sommerfeld_coefficient_mJ_per_K2_per_mol_of_atoms": 0.99, "density_g_per_cm3": 9.31, "volume_Å3_per_atom": 16.86, "magnetic_order": "none", "formation_energy_with_spin_orbit_eV_per_atom": -0.93, "band_gap_with_spin_orbit_eV": 0.0, "states_at_fermi_level_with_spin_orbit_per_eV_per_atom": 0.42, "dimensions_of_bonding": 3, "is_polar": false, "nearest_neighbours_Å": {"Ir–Al": 2.43, "La–Al": 3.16}, "neighbours": {"La": "11 Al at 3.16 to 3.57 Å and 7 Ir at 3.18 to 3.67 Å", "Ir1": "7 Al at 2.46 to 2.76 Å, 2 Ir at 3.28 Å and 3 La (2 at 3.42 and 1 at 3.67 Å)", "Ir2": "8 Al at 2.55 to 2.95 Å, 3 Ir (1 at 3.00 and 2 at 3.28 Å) and 2 La at 3.44 Å", "Ir3": "7 Al at 2.43 to 2.62 Å, 1 Ir at 3.00 Å and 2 La at 3.18 Å", "Al1": "4 Ir (1 at 2.43, 2 at 2.58 and 1 at 2.64 Å), 5 Al (1 at 2.63, 2 at 2.74 and 2 at 2.78 Å) and 1 La at 3.28 Å [2 more Al at 3.25 Å]", "Al2": "5 Ir (1 at 2.46, 2 at 2.55 and 2 at 2.61 Å), 4 Al (1 at 2.63, 2 at 2.76 and 1 at 2.83 Å) and 1 La at 3.33 Å [2 more Al at 3.25 Å]", "Al3": "4 Ir (2 at 2.51, 1 at 2.55 and 1 at 2.56 Å), 3 Al (2 at 2.76 and 1 at 3.04 Å) and 3 La (2 at 3.16 and 1 at 3.33 Å)", "Al4": "5 Ir (3 at 2.61, 1 at 2.76 and 1 at 2.95 Å), 5 Al (4 at 2.76 and 1 at 3.04 Å) and 3 La (1 at 3.43 and 2 at 3.49 Å)", "Al5": "4 Ir (1 at 2.51, 2 at 2.62 and 1 at 2.80 Å), 5 Al (2 at 2.78, 1 at 2.83 and 2 at 2.99 Å) and 3 La (2 at 3.27 and 1 at 3.57 Å)"}, "lowest_mixture_of_other_formulas": [{"formula": "La2Ir3Al9", "space_group": "Cmcm", "share_of_atoms": 0.518, "formation_energy_eV_per_atom": -0.887, "structure_is_from": "the Materials Project"}, {"formula": "IrAl", "space_group": "Pm-3m", "share_of_atoms": 0.296, "formation_energy_eV_per_atom": -1.037, "structure_is_from": "the Materials Project"}, {"formula": "LaIr2Al2", "space_group": "P4/nmm", "share_of_atoms": 0.185, "formation_energy_eV_per_atom": -0.966, "structure_is_from": "OQMD"}], "energy_above_that_mixture_meV_per_atom": 6}, "structure": {"cell": {"a": 19.824, "b": 4.091, "c": 7.484}, "sites": [["La", "4c", 0.1419, 0.25, 0.0939], ["Ir", "4c", 0.2214, 0.25, 0.5365], ["Ir", "4c", 0.4029, 0.25, 0.9432], ["Ir", "4c", 0.4324, 0.25, 0.3359], ["Al", "4c", 0.0202, 0.25, 0.3912], ["Al", "4c", 0.1061, 0.25, 0.659], ["Al", "4c", 0.2803, 0.25, 0.8412], ["Al", "4c", 0.3055, 0.25, 0.2419], ["Al", "4c", 0.4853, 0.25, 0.6401]], "relaxed_in": "r²SCAN", "before_relaxation": {"source": "a guess, made by putting other elements into another crystal's structure, and relaxing or resizing it with learned potentials", "space_group": "Pnma", "cell": {"a": 19.729, "b": 4.129, "c": 7.459}, "sites": [["La", "4c", 0.1418, 0.25, 0.0927], ["Ir", "4c", 0.222, 0.25, 0.5369], ["Ir", "4c", 0.4026, 0.25, 0.9431], ["Ir", "4c", 0.4321, 0.25, 0.3367], ["Al", "4c", 0.0207, 0.25, 0.3894], ["Al", "4c", 0.1061, 0.25, 0.6599], ["Al", "4c", 0.2802, 0.25, 0.8415], ["Al", "4c", 0.3052, 0.25, 0.2401], ["Al", "4c", 0.4848, 0.25, 0.6412]]}}, "notes_on_the_results": {"notes": ["The relaxed crystal is itself among the listed phases, one built by analogy with a form of CePt₃Al₅.", "No lower state came from starting with parallel or opposed spins."]}, "run_times": {"relaxation_and_ground_state": ["The learned potential PET-MAD, first guess at the structure, which DFT may not use (36 atoms): 13 s on 4 vCPUs (AMD EPYC).", "Our DFT code, r²SCAN single point, 17 runs: from 7 s (36 atoms, 64 k-points, light settings) to 36 s (36 atoms, 56 k-points, spin-polarised, light settings) on 16 vCPUs, summing to 5.8 min.", "Our DFT code, r²SCAN relaxation (36 atoms, 60 k-points, 5 steps): 40 s on 16 vCPUs (AMD EPYC).", "Our DFT code, r²SCAN single point with band energies (36 atoms, 80 k-points, bands at 110 k-points): 35 s on 16 vCPUs (AMD EPYC).", "Our DFT code, r²SCAN single point with density of states (36 atoms, 30 k-points, 240-point k-mesh for the density of states): 22 s on 16 vCPUs (AMD EPYC).", "Our DFT code, r²SCAN+SOC single point with density of states (36 atoms, 30 k-points, 240-point k-mesh for the density of states): 1.9 min on 16 vCPUs (AMD EPYC).", "Together these used 2.5 vCPU-hours."]}}